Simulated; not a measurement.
{"formula": "GeSiO4", "space_group": "I-4", "property": "lattice thermal conductivity", "of": {"temperature_K": 600}, "method": {"name": "the phonons' Boltzmann equation with three-phonon, four-phonon and isotope scattering, and wave-like tunnelling between branches, on forces from r²SCAN", "program": "The DFT code, phono3py 4.13 and FourPhonon 1.3, with our own scripts for the force constants", "known_error": "In our test of r²SCAN near 300 K on 7 crystals with such strongly damped phonons, it was typically a factor of 1.4 from the measured value, and mostly too low."}, "notes": ["Ge and Si are ordered here on sites with like surroundings, over which a real sample may mix them at random. The conductivity is the ordered model's. Scattering by disorder is left out, so the disordered alloy's may be several times lower, above all where it mixes unlike masses.", "The conductivity is a mean over directions, for the perfect lattice as it is at 0 K, whether or not that survives to this temperature.", "The force constants were fitted to the forces in 244 randomly displaced supercells, with Born charges found by perturbation theory with r²SCAN.", "The strongest bonds set the cubic forces' share, which says little of a loosely held atom.", "The carriers' medians are weighted by the heat that each mode carries, and that of the free path needn't be the product of the other two. These medians follow whichever modes still carry the heat, so more scattering can raise them.", "Branches are counted from the lowest at each wavevector.", "The phonons' mesh has 1,694 wavevectors, and a listed mode's share of the heat is that of all its equivalent wavevectors together. The modes nearest Γ also stand for the longer waves that the mesh misses, so their shares, and those of the lowest frequencies, depend on the mesh. The four-phonon rates are sampled at random, so the lifetime and share of a mode that is scattered mostly that way can be far off.", "Tunnelling between branches is in the conductivity, and is left out of the shares of the heat and of the medians. Tunnelling isn't calculated again for any figure in grains, with one isotope or without four-phonon scattering.", "The grains' walls are taken to scatter every phonon.", "Wavevectors q are in the reciprocal axes of the conventional cell.", "The remaining notes are on the crystal's structure and ground state.", "The gap in r²SCAN is typically 20 to 30% too narrow, by our tests."], "caution": "Some of these results are doubtful; see the notes after them.", "structure": {"cell": {"a": 4.965, "c": 7.439}, "sites": [["Ge", "2a", 0, 0, 0], ["Si", "2c", 0, 0.5, 0.25], ["O", "8g", 0.1288, 0.2606, 0.1294]], "relaxed_in": "r²SCAN", "starting_structure": "a calculated one from the Alexandria database"}, "values": {"conductivity_W_per_m_K": 4.2, "conductivity_by_axis_W_per_m_K": {"a": 4.7, "b": 4.7, "c": 3.3}, "isotopically_pure_conductivity_W_per_m_K": 4.2, "conductivity_in_100_nm_grains_W_per_m_K": 3.9, "lattice_thermal_diffusivity_mm2_per_s": 1.8, "isochoric_heat_capacity_MJ_per_m3_K": 2.33, "heat_carriers": {"median_free_path_nm": 6.1, "median_speed_km_per_s": 3.7, "median_lifetime_ps": 1.5, "percent_of_heat_capacity_that_carries_half_the_heat": 5.8}, "frequency_below_which_heat_is_carried_cm-1": {"50%": 97, "90%": 218}, "percent_of_heat_by_frequency_cm-1": {"0 to 50": 15, "50 to 100": 37, "100 to 150": 24, "150 to 200": 12, "200 to 250": 3, "250 to 300": 3, "300 to 350": 3, "over 350": 2}, "percent_of_heat_by_branch": {"1": 19, "2": 38, "3": 28, "4": 4, "5": 2, "6": 4, "7 to 18": 5}, "modes_that_carry_the_most_heat": [{"branch": 2, "at": "q = (1/11, 1/11, 0)", "equivalent_wavevectors": 4, "frequency_cm-1": 31, "speed_km_per_s": 4.2, "lifetime_ps": 15, "percent_of_heat": 1.1}, {"branch": 2, "at": "q = (1/11, 0, 0)", "equivalent_wavevectors": 4, "frequency_cm-1": 18, "speed_km_per_s": 2.9, "lifetime_ps": 25, "percent_of_heat": 1.0}, {"branch": 2, "at": "q = (1/11, 0, 1/7)", "equivalent_wavevectors": 8, "frequency_cm-1": 26, "speed_km_per_s": 3.3, "lifetime_ps": 9.7, "percent_of_heat": 1.0}, {"branch": 1, "at": "q = (1/11, 1/11, 1/7)", "equivalent_wavevectors": 8, "frequency_cm-1": 26, "speed_km_per_s": 2.5, "lifetime_ps": 18, "percent_of_heat": 0.9}, {"branch": 1, "at": "q = (1/11, 0, 0)", "equivalent_wavevectors": 4, "frequency_cm-1": 10, "speed_km_per_s": 2.2, "lifetime_ps": 37, "percent_of_heat": 0.9}, {"branch": 2, "at": "q = (1/11, 1/11, 1/7)", "equivalent_wavevectors": 8, "frequency_cm-1": 37, "speed_km_per_s": 3.6, "lifetime_ps": 7.9, "percent_of_heat": 0.8}, {"branch": 1, "at": "q = (1/11, 0, 1/7)", "equivalent_wavevectors": 8, "frequency_cm-1": 22, "speed_km_per_s": 1.9, "lifetime_ps": 23, "percent_of_heat": 0.8}, {"branch": 3, "at": "q = (1/11, 2/11, 0)", "equivalent_wavevectors": 4, "frequency_cm-1": 63, "speed_km_per_s": 4.6, "lifetime_ps": 9.7, "percent_of_heat": 0.7}], "heat_capacity_weighted_anharmonic_linewidth_percent_of_frequency": 4.5, "that_linewidth_without_four_phonon_scattering_percent": 2.5, "cubic_forces_at_classical_thermal_displacements_percent_of_harmonic": 19, "four_phonon_percent_of_heat_carrying_phonons_scattering": 51, "tunnelling_percent_of_conductivity": 10}, "ground_state": {"method": "r²SCAN", "program": "dft", "energy_above_hull_meV_per_atom": 50, "magnetic_order": "none"}, "notes_on_the_results": {"notes": ["The conductivity would be 153% higher without four-phonon scattering, and 1% lower in the relaxation-time approximation. The rise without four-phonon scattering is more than those collisions' share suggests, partly since it rests on modes with little other scattering, which are sampled coarsely.", "Our own correction for the longest sound waves, which phono3py's mesh samples poorly, gives 3% of the conductivity.", "At 600 K its phonons are strongly damped. Heat then also shifts their frequencies, which is left out, and can change the value by a third or more.", "A separate calculation of its harmonic spectrum, by frozen waves, found no imaginary mode at its own wavevectors."]}, "run_times": {"this_property": ["Drawing of randomly displaced supercells: 1 s on 4 vCPUs (AMD EPYC).", "r²SCAN single point, 248 runs: from 4 s (18 atoms, 18 k-points) to 42 s (30 atoms, 16 k-points) on 4 vCPUs, summing to 33 min.", "r²SCAN DFPT permittivity and Born charges with their ground state (6 atoms, 5×5×5 k-mesh, 5×5×5 k-mesh for the density and further k-points of its own for the field's response): 8 s on 4 vCPUs (Intel Xeon 6975P-C).", "phono3py and FourPhonon, phonon Boltzmann transport with three-phonon scattering and randomly sampled four-phonon processes, after a fit of force constants to given forces (6 atoms, 1,694 three-phonon q-points): 3.3 min on 16 vCPUs (Intel Xeon).", "Together these used 3.1 vCPU-hours."]}}